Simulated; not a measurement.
{"series": "Permittivity and gap: anatase TiO₂ with n times 1 Bi for Ti and 1 Ta for Ti, in the lowest arrangement found, stress-free", "what_changes": "the share", "about": "These values are gathered from the members' own records, and the series may have further members that aren't given here. A pair of members is compared in the methods that have both. The methods disagree on it if two put it in opposite orders, each by more than any stated margin, and it's otherwise too close to tell if one is within that margin. Signs are counted likewise. A percentage is null where the mean size is within the margin. Agreement between methods doesn't show that they're right.", "quantities": [{"quantity": "1000 over the mean static permittivity", "methods_and_checks": [{"for": ["n = 0"], "about": "DFT in VASP at 0 K, in small ordered cells, from structures that the learned potential PET-MAD proposed. Each functional has its own relaxations. A ferroelectric cell's permittivity is that of one frozen domain. So a dopant or strain that makes it more polar can lower it here, and yet raise it at room temperature, by bringing the Curie point nearer. No such permittivity has a check against measurements. Of the checks against measurements that bear on such cells, r²SCAN+rVV10 passed 1 and missed 2, as the members' records say."}, {"for": ["n = 1 in 16 formula units, Ti₁₄BiTaO₃₂", "n = 1 in 8 formula units, Ti₆BiTaO₁₆"], "about": "DFT in VASP at 0 K, in small ordered cells, from structures that the learned potential PET-MAD proposed. Each functional has its own relaxations. A ferroelectric cell's permittivity is that of one frozen domain. So a dopant or strain that makes it more polar can lower it here, and yet raise it at room temperature, by bringing the Curie point nearer. No such permittivity has a check against measurements. Of the checks against measurements that bear on such cells, r²SCAN+rVV10 passed 1 and missed 3, as the members' records say. It missed the check of changes with doping and alloying. A doped cell is one arrangement in one shape of cell, either of which can decide the sign of a change."}], "members": [{"member": "n = 0", "r²SCAN+rVV10": 21.0, "PBEsol": 19.3, "LDA": 22.4}, {"member": "n = 1 in 16 formula units, Ti₁₄BiTaO₃₂", "note": "By formal charges, its ions' shifts give a polarisation in µC/cm² of 4.4 in r²SCAN+rVV10, 4.4 in PBEsol and 4.5 in the LDA. Its own record lists a doubt.", "r²SCAN+rVV10": 23.4, "PBEsol": 22.1, "LDA": 20.4}, {"member": "n = 1 in 8 formula units, Ti₆BiTaO₁₆", "note": "By formal charges, its ions' shifts give a polarisation in µC/cm² of 5.9 in r²SCAN+rVV10, 5.6 in PBEsol and 6.4 in the LDA. Its own record lists a doubt.", "r²SCAN+rVV10": 23.2, "PBEsol": 22.4, "LDA": 15.5}], "agreement": {"margin": 0.4, "all methods": {"on_each_member's_sign": {"agree": 3, "disagree": 0}, "on_each_pair's_order": {"agree": 0, "disagree": 2, "too_close_to_tell": 1}}, "PBEsol against r²SCAN+rVV10": {"on_each_member's_sign": {"agree": 3, "disagree": 0}, "on_each_pair's_order": {"agree": 2, "disagree": 0, "too_close_to_tell": 1}, "mean_difference": -1.27, "mean_absolute_difference_as_percent_of_the_mean_size": 5.6, "mean_absolute_difference_in_changes_between_members_as_percent_of_their_mean_size": 37.5}, "LDA against r²SCAN+rVV10": {"on_each_member's_sign": {"agree": 3, "disagree": 0}, "on_each_pair's_order": {"agree": 0, "disagree": 2, "too_close_to_tell": 1}, "mean_difference": -3.1, "mean_absolute_difference_as_percent_of_the_mean_size": 17.9, "mean_absolute_difference_in_changes_between_members_as_percent_of_their_mean_size": 379.2}}}, {"quantity": "the permittivity between fields of ±1 MV/cm along the most polarisable axis", "methods_and_checks": [{"for": ["n = 0"], "about": "DFT in VASP at 0 K, in small ordered cells, from structures that the learned potential PET-MAD proposed. Each functional has its own relaxations. Of the checks against measurements that bear on such cells, r²SCAN+rVV10 passed none and missed 1, as the members' records say."}, {"for": ["n = 1 in 16 formula units, Ti₁₄BiTaO₃₂", "n = 1 in 8 formula units, Ti₆BiTaO₁₆"], "about": "DFT in VASP at 0 K, in small ordered cells, from structures that the learned potential PET-MAD proposed. Each functional has its own relaxations. Of the checks against measurements that bear on such cells, r²SCAN+rVV10 passed none and missed 1, as the members' records say. A doped cell is one arrangement in one shape of cell, either of which can decide the sign of a change."}], "members": [{"member": "n = 0", "r²SCAN+rVV10": 57.3, "PBEsol": 62.6, "LDA": 53.1}, {"member": "n = 1 in 16 formula units, Ti₁₄BiTaO₃₂", "note": "The field switches it in r²SCAN+rVV10. Its own record lists a doubt.", "r²SCAN+rVV10": 82.1, "PBEsol": 63.1, "LDA": 70.5}, {"member": "n = 1 in 8 formula units, Ti₆BiTaO₁₆", "note": "Its own record lists a doubt.", "r²SCAN+rVV10": 49.2, "PBEsol": 54.3, "LDA": 44.9}], "agreement": {"margin": 1.9, "all methods": {"on_each_member's_sign": {"agree": 3, "disagree": 0}, "on_each_pair's_order": {"agree": 2, "disagree": 0, "too_close_to_tell": 1}}, "PBEsol against r²SCAN+rVV10": {"on_each_member's_sign": {"agree": 3, "disagree": 0}, "on_each_pair's_order": {"agree": 2, "disagree": 0, "too_close_to_tell": 1}, "mean_difference": -2.87, "mean_absolute_difference_as_percent_of_the_mean_size": 15.6, "mean_absolute_difference_in_changes_between_members_as_percent_of_their_mean_size": 73.9}, "LDA against r²SCAN+rVV10": {"on_each_member's_sign": {"agree": 3, "disagree": 0}, "on_each_pair's_order": {"agree": 3, "disagree": 0}, "mean_difference": -6.7, "mean_absolute_difference_as_percent_of_the_mean_size": 10.7, "mean_absolute_difference_in_changes_between_members_as_percent_of_their_mean_size": 22.5}}}, {"quantity": "the gap, in eV", "methods_and_checks": [{"for": ["n = 0"], "about": "DFT in VASP at 0 K, in small ordered cells, from structures that the learned potential PET-MAD proposed. Each functional has its own relaxations, but for the hybrids and any G₀W₀, which are on the r²SCAN+rVV10 structures. Of the checks against measurements that bear on such cells, HSE06 passed 1 and missed none, as the members' records say."}, {"for": ["n = 1 in 16 formula units, Ti₁₄BiTaO₃₂", "n = 1 in 8 formula units, Ti₆BiTaO₁₆"], "about": "DFT in VASP at 0 K, in small ordered cells, from structures that the learned potential PET-MAD proposed. Each functional has its own relaxations, but for the hybrids and any G₀W₀, which are on the r²SCAN+rVV10 structures. Of the checks against measurements that bear on such cells, HSE06 passed 1 and missed none, as the members' records say. A doped cell is one arrangement in one shape of cell, either of which can decide the sign of a change."}], "members": [{"member": "n = 0", "r²SCAN+rVV10": 2.55, "PBEsol": 2.14, "LDA": 2.11, "HSE06": 3.69, "dielectric-dependent hybrid": 3.5, "G₀W₀": 3.91}, {"member": "n = 1 in 16 formula units, Ti₁₄BiTaO₃₂", "note": "Its own record lists a doubt.", "r²SCAN+rVV10": 1.46, "PBEsol": 1.23, "LDA": 1.1, "HSE06": 2.33, "dielectric-dependent hybrid": 2.35}, {"member": "n = 1 in 8 formula units, Ti₆BiTaO₁₆", "note": "Its own record lists a doubt.", "r²SCAN+rVV10": 1.9, "PBEsol": 1.57, "LDA": 1.44, "HSE06": 2.81, "dielectric-dependent hybrid": 2.83}], "agreement": {"margin": 0.02, "all methods": {"on_each_member's_sign": {"agree": 3, "disagree": 0}, "on_each_pair's_order": {"agree": 3, "disagree": 0}}, "PBEsol against r²SCAN+rVV10": {"on_each_member's_sign": {"agree": 3, "disagree": 0}, "on_each_pair's_order": {"agree": 3, "disagree": 0}, "mean_difference": -0.323, "mean_absolute_difference_as_percent_of_the_mean_size": 16.4, "mean_absolute_difference_in_changes_between_members_as_percent_of_their_mean_size": 16.5}, "LDA against r²SCAN+rVV10": {"on_each_member's_sign": {"agree": 3, "disagree": 0}, "on_each_pair's_order": {"agree": 3, "disagree": 0}, "mean_difference": -0.42, "mean_absolute_difference_as_percent_of_the_mean_size": 21.3, "mean_absolute_difference_in_changes_between_members_as_percent_of_their_mean_size": 9.2}, "HSE06 against r²SCAN+rVV10": {"on_each_member's_sign": {"agree": 3, "disagree": 0}, "on_each_pair's_order": {"agree": 3, "disagree": 0}, "mean_difference": 0.973, "mean_absolute_difference_as_percent_of_the_mean_size": 49.4, "mean_absolute_difference_in_changes_between_members_as_percent_of_their_mean_size": 24.8}, "dielectric-dependent hybrid against r²SCAN+rVV10": {"on_each_member's_sign": {"agree": 3, "disagree": 0}, "on_each_pair's_order": {"agree": 3, "disagree": 0}, "mean_difference": 0.923, "mean_absolute_difference_as_percent_of_the_mean_size": 46.9, "mean_absolute_difference_in_changes_between_members_as_percent_of_their_mean_size": 5.5}}}]}